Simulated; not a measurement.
{"formula": "C8H18Cl3O5Pr", "space_group": "P-1", "property": "refractive index and optical absorption", "method": {"name": "r²SCAN+rVV10 by independent particles, moved to HSE06's gap, without excitons, local fields, phonons or spin–orbit coupling", "program": "our DFT code", "known_error": "In our tests on three crystals of molecules or rare-gas atoms the refractive index was 6 to 9% too high, partly because their relaxed cells are denser than the measured ones."}, "notes": ["The 4f electrons of Pr are held in the core, so every transition from or to them is missing, and the real crystal can absorb light below these onsets.", "The onsets rest on HSE06's gap, which is too narrow in such crystals, and leave out excitons, which lower a real edge and so take back much of that error, or reverse it. In our two tests, that gap lay 0.3 and 0.4 eV above the measured edge of absorption.", "Coordinates of k are in the reciprocal axes of the conventional cell.", "The remaining notes are on the crystal's structure and ground state.", "Pr is calculated as trivalent, with its 4f electrons held in the core, so their moment and levels are left out. Its PAW file is pslibrary's, regenerated with an added f projector that was set by agreement with VASP.", "Pr's filled 4f level can really lie above the anions' bands, and narrow the gap greatly.", "The gap in r²SCAN+rVV10 is usually too narrow, unless a real 4f level lies inside it."], "structure": {"cell": {"a": 8.384, "b": 9.32, "c": 9.5, "alpha": 86.28, "beta": 72.52, "gamma": 78.02}, "sites": [["Pr", "2i", 0.0067, 0.2973, 0.1655], ["H", "2i", -0.0011, 0.8931, 0.4517], ["H", "2i", 0.1092, 0.74, 0.3368], ["H", "2i", 0.1326, 0.3758, 0.5795], ["H", "2i", 0.1448, 0.0647, 0.8119], ["H", "2i", 0.1583, 0.8848, 0.0125], ["H", "2i", 0.1965, 0.5105, 0.3392], ["H", "2i", 0.2337, 0.2072, 0.4836], ["H", "2i", 0.264, 0.3556, 0.8717], ["H", "2i", 0.3036, 0.8744, 0.4028], ["H", "2i", 0.3303, 0.6899, 0.4721], ["H", "2i", 0.3394, 1, 0.8554], ["H", "2i", 0.3699, 0.9825, 0.5845], ["H", "2i", 0.3864, 0.4041, 0.3672], ["H", "2i", 0.3875, 0.4706, 0.0707], ["H", "2i", 0.427, 0.8075, 0.6645], ["H", "2i", 0.4717, 0.1437, 0.9966], ["H", "2i", 0.4562, 0.6652, 0.8765], ["H", "2i", 0.4715, 0.7135, 0.1297], ["C", "2i", 0.0815, 0.7847, 0.4471], ["C", "2i", 0.1624, 0.3189, 0.475], ["C", "2i", 0.2421, 0.7958, 0.4799], ["C", "2i", 0.243, 0.9676, 0.8152], ["C", "2i", 0.2643, 0.3987, 0.3504], ["C", "2i", 0.322, 0.9001, 0.6651], ["C", "2i", 0.4232, 0.3546, 0.0963], ["C", "2i", 0.4345, 0.2592, 0.9707], ["O", "2i", 0.0078, 0.3083, 0.4439], ["O", "2i", 0.168, 0.8588, 0.9111], ["O", "2i", 0.1908, 0.8504, 0.6274], ["O", "2i", 0.2709, 0.2775, 0.9461], ["O", "2i", 0.2905, 0.3173, 0.2199], ["Cl", "2i", 0.0683, 0.6012, 0.1094], ["Cl", "2i", 0.192, 0.0105, 0.1752], ["Cl", "2i", 0.313, 0.5152, 0.7103]], "relaxed_in": "r²SCAN+rVV10", "starting_structure": "a measured one from the Crystallography Open Database"}, "values": {"refractive_index_at_long_wavelengths": 1.65, "electronic_permittivity": 2.71, "refractive_index_at_589_nm": 1.66, "refractive_index_at_589_nm_by_polarisation": {"at 35° from c": 1.65, "at 12° from a": 1.66, "at 39° from b": 1.68}, "birefringence_at_long_wavelengths": 0.022, "birefringence_at_589_nm": 0.024, "abbe_number": 55, "onset_of_direct_absorption_at_1_per_μm_eV": 6.65, "onset_above_band_gap_eV": 0.11, "onset_of_direct_absorption_at_10_per_μm_eV": 7.04, "direct_absorption_at_589_nm_per_μm": 0, "efficiency_of_an_ideal_solar_cell_0.5_μm_thick_by_direct_absorption_percent": 0.0}, "ground_state": {"method": "r²SCAN+rVV10", "program": "our DFT code", "energy_above_hull_meV_per_atom": 167, "magnetic_order_without_4f_moments": "none"}, "notes_on_the_results": {"notes": ["Every transition is moved up by 1.00 eV, which makes the least direct gap 6.57 eV, as in HSE06. The band gap in HSE06 is 6.54 eV, and without phonons nothing is absorbed between the two.", "The transition across r²SCAN+rVV10's least direct gap, at a point near k = (0, 0.04, −0.25), is forbidden or nearly so: its Kane energy 2|p|²/m is under 0.01 eV. The first transition at that point whose mean Kane energy is 1 eV or more lies 1.32 eV higher.", "Some polarisation reaches 1 per μm at 6.63 eV, and at 6.82 eV all of them do, a spread of 0.20 eV. The first polarisation lies at 21° from a and the last at 41° from b, 68° apart.", "Up to 14 eV, the mean ε₂, smoothed by 0.1 eV, has a peak of 2.8 at 9.0 eV."]}, "run_times": {"this_property": ["Our DFT code, HSE06 single point with band energies (70 atoms, 12 k-points, bands at 7 k-points): 11 min on 32 vCPUs (Intel Xeon).", "Our DFT code, r²SCAN+rVV10 single point with independent-particle optics (70 atoms, 36 k-points, 300 bands, k·p interpolation between the k-points): 80 s on 16 vCPUs (Intel Xeon).", "Our DFT code, r²SCAN+rVV10 single point with independent-particle optics (70 atoms, 36 k-points, 1 k-point for the optics, 132 empty bands): 59 s on 16 vCPUs (Intel Xeon).", "Together these used 6.6 vCPU-hours."]}}